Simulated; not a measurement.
{"step": "TiI4* → TiI3* + I*", "covered_by": "C2H5*, 9 in the cell, or 6.6 a nm²", "face": "γ-TiAl(110)", "about": "Part of a network of reactions for the thermal atomic layer deposition of TiAl on itself. The slab was cut from the crystal at rev-vdW-DF2's lattice (a = 2.808, c = 4.064 Å), and is 8.4 Å thick, with its lowest 57% of atoms held and Al outermost. Its indices are those of the usual four-atom cell, whose a is √2 times that one. In rev-vdW-DF2 it had the lowest surface energy, by only 1 to 3%, of 8 endings of 5 low-index faces that aren't polar, each in its smallest cell, at chemical potentials midway between those of the film's equilibria with its two neighbouring solids. In rev-vdW-DF2's tests of this slab with Cl, CO and an adatom, a finer k-mesh than the energies' moved an energy of adsorption by up to 0.02 eV (1.3%), a wider cell (where the site was the same) by 0.02 eV (1.4%), and more held layers by 0.09 eV (6.0%), where the percentages are of those energies' mean size. The film is taken to be this form of the crystal, though it may grow in another, or be amorphous. The clean slab has no moment in rev-vdW-DF2, but r²SCAN+rVV10 has a magnetic state that is 5 meV an atom lower, which isn't used.", "method": "Plane-wave PAW DFT in our DFT code. rev-vdW-DF2 made the structures and vibrations, from starts that learned potentials proposed, and r²SCAN+rVV10, optB88-vdW and RPBE are single points on those structures. optB88-vdW is close kin to rev-vdW-DF2, so their agreement shows little. RPBE has no dispersion, so it binds large fragments too weakly, to the slab and to each other. A star marks what is adsorbed. Energies are electronic, with no zero-point energy unless they say so. PET-MAD ran with D3 dispersion. The slab is Al48Ti36, with its lowest 48 atoms held, in a cell of 1.37 nm² by 30 Å, with a dipole correction. Its k-mesh is 2×2 shifted for structures and 3×3 for energies, which are extrapolated from a Gaussian smearing of 0.2 eV. Each energy had a search for lower electronic states. rev-vdW-DF2's also tested for a magnet, and the other methods have spin only where it found one. In a bond or a structure the slab's atoms are marked (s) and the layer's (l), and z is from the slab's highest atom under the layer alone. Atoms count as bonded within 1.22 times the sum of their covalent radii plus 0.1 Å, and hollows of different stacking aren't told apart. Wavenumbers are with the slab held still, so by the reduced mass the stretch of a bond to one of its atoms is too low, by up to about half where that atom is much the lighter. The layer is held still too, so the stretch of a heavy atom's bond to one of its light atoms can be several times too low. The layer's copies are spectators, and whatever the equation names is added to them. Every structure has that same count, which stay whole on the slab but are arranged anew, and its energy is taken against the layer alone, as its own search arranged it, which needn't be the lowest way. What is added can squeeze the spectators into the rest of a small cell, which can cost more than on a wide face at this coverage. Only a metal atom that is added, bare or in a complex, may bond to spectators, and not if one of its ligands is their like. Any other bond to one counts as another species, and so as another step. Whether such a layer would form, or last at a process's temperature, isn't tested here. Each reactant and product is at its lowest found, in a cell of its own with the whole layer. But TiI4* was sought by landing the free molecule, so a lower form may lie behind a barrier. A path may pass through such a form, and the values still count from the given one.", "the_layer_alone_in_rev-vdW-DF2": {"copies_by_their_bonds": {"C to 1 Al": 7, "C to 1 Al and 2 Ti; H to 1 Ti (×2)": 2}, "it_rebuilds_the_face": "It moves atoms of the slab by up to about 1.4 Å."}, "search": "The learned potential PET-MAD began 18 scans and 40 guesses with the bonds half made, tried tops in 96 further arrangements of the spectators, and refined the lowest.", "known_errors": ["Against 15 barriers of small molecules on Ru, Rh, Ir and NiAl, derived from measurements (three are those of functionals that match molecular beams, one of them RPBE), the mean absolute error was 0.41 eV (46% of the mean size) in rev-vdW-DF2, 0.50 (55%) in r²SCAN+rVV10, 0.35 (39%) in optB88-vdW and 0.16 (18%) in RPBE. On average rev-vdW-DF2 put the 7 from the gas 0.56 eV (77%) too low, the 5 splittings on the surface 0.29 eV (31%) too low and the 3 recombinations 0.28 eV (22%) too high. In rev-vdW-DF2, 29 differences between them of over 0.2 eV (0.87 on average) were 58% off, and 86% had the right sign. So rev-vdW-DF2 missed our pass mark (0.2 eV and 25%, with differences under 50% off and 85% right in sign). RPBE met it. Trends between faces are barely tested. No measured case had a halogen, a precursor or a large ligand, or was on Mo or a silicide.", "In all 26 whole reactions that were checked against tabulated enthalpies (of metal halides, carbonyls and RuO₄), all four methods put the way from the gaseous precursor to the film too far uphill, by a mean 1.6 to 1.9 eV a molecule (47% to 57% of the mean size). Their spread doesn't show this error, and how it's shared among the steps is unknown.", "That check is of clean faces. Among spectators only two values were checked, water's binding among O on Ru and CO's barrier to burning among O on Rh (with 0.44 of a layer, against the measured 0.5), and the mean absolute error was 0.18 eV (20% of the mean size) in rev-vdW-DF2, 0.33 (37%) in r²SCAN+rVV10, 0.18 (21%) in optB88-vdW and 0.27 (30%) in RPBE. These are too few for a pass.", "A lower arrangement may exist. A fragment that is no step's reactant has seldom had such a start.", "Of 161 random states and tops on covered faces, a search twice as long from another seed found one lower by over 0.1 eV for 29 (18%), by 1.12 eV at most, and only a higher one for 25. It found one for 1 of the 2 that had none.", "In 14 random cases with no spin in the narrower cells, VASP's r²SCAN+rVV10 gave the saddles' heights over their two ends within 0.008 eV of this program's on average (1.0% of their mean size), and 0.04 eV at worst."], "outcome": "Its barrier is unknown, which doesn't show that the step is slow. At the top that was found, a spectator had reacted or been pushed off, or an atom of the slab had left its site. That may mean that the layer leaves it no room or reacts with it, or only that the search failed.", "notes": ["TiI4* is bound differently on the clean face (I to 1 Al (×3)), so the two faces' values are of unlike states."], "doubts": ["Some of these results are doubtful; see the notes after them."], "notes_on_the_results": {"doubts": ["TiI4*, with the layer, moves an atom of the slab by about 1.38 Å, so it doesn't simply lie on the face as that was cut.", "TiI4* has a moment, but r²SCAN+rVV10 would make the whole slab a magnet. So that method ran without spin, and its energy includes rev-vdW-DF2's change with spin, of -0.00 eV.", "TiI4* has a moment in RPBE that differs from rev-vdW-DF2's by over 2 μB, so that energy may include the slab's own magnetism.", "TiI4* had the program's warning on its electronic state: unconfirmed state.", "TiI4* on the clean face has a moment, but r²SCAN+rVV10 would make the whole slab a magnet. So that method ran without spin, and its energy includes rev-vdW-DF2's change with spin, of -0.06 eV.", "TiI4* on the clean face has a moment in RPBE that differs from rev-vdW-DF2's by over 2 μB, so that energy may include the slab's own magnetism."]}, "run_times": ["a search for a fragment's layers with the learned potential PET-MAD (182 atoms): 8,131 s on 16 vCPUs (AMD EPYC).", "anneals by molecular dynamics, and relaxations with a learned potential, and not DFT (147 atoms): 135 s on one shared H100.", "relaxations with a learned potential, and not DFT (147 atoms): 2 s on one shared H100.", "rev-vdW-DF2 relaxation of a slab in our DFT code, 4 runs (147 atoms): 289 to 333 s each on 16 vCPUs (AMD EPYC).", "rev-vdW-DF2 single point on a slab in our DFT code, with a search for lower electronic states, 4 runs (147 to 152 atoms): 71 to 575 s each on 16 vCPUs (AMD EPYC, Intel Xeon).", "a search for a fragment's poses with the learned potential PET-MAD (89 atoms): 401 s on 16 vCPUs (AMD EPYC).", "a search for a step's saddles with the learned potential PET-MAD, 2 runs (89 to 152 atoms): 1,313 to 3,563 s each on 16 vCPUs (AMD EPYC).", "a search for a fragment's poses among spectators with the learned potential PET-MAD (152 atoms): 1,510 s on 16 vCPUs (AMD EPYC).", "rev-vdW-DF2 search for a saddle and its ends in our DFT code, with the learned potential PET-MAD choosing the steps (152 atoms): 5,594 s on 16 vCPUs (AMD EPYC).", "r²SCAN+rVV10 single point on a slab in our DFT code, with a search for lower electronic states, 2 runs (147 to 152 atoms): 347 to 363 s each on 16 vCPUs (Intel Xeon).", "optB88-vdW single point on a slab in our DFT code, with a search for lower electronic states (147 atoms): 160 s on 16 vCPUs (Intel Xeon).", "RPBE single point on a slab in our DFT code, with a search for lower electronic states (147 atoms): 67 s on 16 vCPUs (Intel Xeon).", "rev-vdW-DF2 single point on a slab in our DFT code, with a search for lower electronic states (152 atoms): 436 s on 32 vCPUs (Intel Xeon).", "optB88-vdW single point on a slab in our DFT code, with a search for lower electronic states (152 atoms): 852 s on 32 vCPUs (Intel Xeon).", "RPBE single point on a slab in our DFT code, with a search for lower electronic states (152 atoms): 494 s on 32 vCPUs (AMD EPYC).", "rev-vdW-DF2 force constants of an adsorbate by finite differences in our DFT code (152 atoms): 1,642 s on 16 vCPUs (Intel Xeon)."]}